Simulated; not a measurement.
{"formula": "NaAgO", "space_group": "I4/mmm", "property": "refractive index and optical absorption", "method": {"name": "r²SCAN by independent particles, moved to HSE06's gap, without excitons, local fields, phonons or spin–orbit coupling", "program": "dft", "known_error": "In our tests on 54 crystals with direct gaps over 1.2 eV, it missed the refractive index measured below the gap by 3% on average, while Abbe numbers were about a quarter too high, and absorption near the edge was often only half the measured."}, "notes": ["The onsets share the error of HSE06's gap. In our tests on 80 compounds of Cu or Ag, HSE06 missed the measured gap by 0.35 eV on average, and was usually too narrow.", "The remaining notes are on the crystal's structure and ground state.", "r²SCAN puts Cu's and Ag's filled d levels too high, so such a compound's gap is typically 0.8 to 1.5 eV too narrow, and can close."], "values": {"refractive_index_at_long_wavelengths": 2.05, "electronic_permittivity": 4.2, "refractive_index_at_589_nm": 2.17, "refractive_index_at_589_nm_by_polarisation": {"across c": 2.23, "along c": 2.05}, "birefringence_at_long_wavelengths": 0.145, "birefringence_at_589_nm": 0.187, "abbe_number": null, "onset_of_direct_absorption_at_1_per_μm_eV": 2.66, "onset_above_band_gap_eV": 0.25, "onset_of_direct_absorption_at_10_per_μm_eV": 3.97, "direct_absorption_at_589_nm_per_μm": 0, "efficiency_of_an_ideal_solar_cell_0.5_μm_thick_by_direct_absorption_percent": 7.9}, "structure": {"cell": {"a": 9.426, "c": 4.6}, "sites": [["Na", "8i", 0.3405, 0, 0], ["Ag", "8h", 0.3421, 0.3421, 0], ["O", "8j", 0.1903, 0.5, 0]], "relaxed_in": "r²SCAN", "starting_structure": "a measured one from the Crystallography Open Database"}, "ground_state": {"method": "r²SCAN", "program": "dft", "energy_above_hull_meV_per_atom": 0, "magnetic_order": "none"}, "notes_on_the_results": {"notes": ["Every transition is moved up by 0.87 eV, which makes the least direct gap 2.62 eV, as in HSE06. The band gap in HSE06 is 2.40 eV, and without phonons nothing is absorbed between the two.", "The transition across r²SCAN's least direct gap, at Γ, is weak: its Kane energy 2|p|²/m is 0.52 eV, as a mean over polarisations (0.78 across c and 0.00 along c). That is summed over the 2 transitions within about 0.03 eV of the lowest. The first transition at that point whose mean Kane energy is 1 eV or more lies 1.51 eV higher.", "Some polarisation reaches 1 per μm at 2.64 eV, and at 3.50 eV all of them do, a spread of 0.86 eV. By axis, it is first reached at 2.64 eV across c and 3.50 eV along c.", "Up to 10 eV, the mean ε₂, smoothed, has peaks of 9.1 at 4.7 eV, 7.8 at 5.1 eV and 3.2 at 7.4 eV.", "The mean index rises by 0.1282 from 656 to 486 nm, for an Abbe number of 9.1, which doesn't count, since the crystal absorbs at or near those wavelengths.", "Sunlight (AM1.5G) offers 7.4 mA/cm² above the band gap of 2.40 eV, of which a film 500 nm thick on a mirror, with no reflection at its front, absorbs 4.1 by direct transitions. With only the radiative loss of a perfect absorber with that gap, a film's efficiency would be 7.9%."]}, "run_times": {"this_property": ["HSE06 single point with band energies (12 atoms, 45 k-points, bands at 4 k-points): 25 s on 16 vCPUs (AMD EPYC).", "r²SCAN single point with independent-particle optics, 2 runs (12 atoms, 81 k-points): 8 s (1 k-point for the optics, 19 empty bands) and 64 s (42 empty bands) on 4 vCPUs (AMD EPYC).", "Together these used 11 vCPU-minutes."]}}